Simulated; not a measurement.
{"formula": "ZnHfN2", "space_group": "P3m1", "property": "dielectric response", "method": {"name": "r²SCAN perturbation theory, at 0 K", "program": "dft", "known_error": "In our tests against measurements, in r²SCAN, electronic permittivities over 5, in transition metals' compounds, were typically 16% too high (12 crystals), and static ones from 20 to 40 were 16% off (20, mostly measured at room temperature)."}, "notes": ["The indices and the reflectance, at normal incidence, hold well below the gap and above the vibrations, and the polarisability is by Clausius and Mossotti's relation. A single permittivity is a mean over directions, and the single index and the reflectance follow from the mean electronic permittivity. The principal indices are listed lowest first, and the birefringence is their spread.", "Tensors have x along a and y in the plane of a and b, and a Born tensor is that of the atom at its site's listed position, with a row for each direction of the field. An element's sites are numbered in the structure's order.", "The listed frequencies are harmonic, at Γ and transverse, with each degenerate set given once. Stability away from Γ wasn't calculated.", "The static permittivity is for a cell that keeps its shape, so it leaves out any part from a piezoelectric strain.", "The values leave out spin–orbit coupling.", "The remaining notes are on the crystal's structure and ground state.", "The gap in r²SCAN is typically 20 to 30% too narrow, by our tests."], "caution": "The crystal's structure or ground state is in some doubt; see the notes after the results.", "structure": {"cell": {"a": 3.246, "c": 5.281}, "sites": [["Zn", "1a", 0, 0, 0], ["Hf", "1b", "1/3", "2/3", 0.4493], ["N", "1a", 0, 0, 0.6345], ["N", "1c", "2/3", "1/3", 0.1946]], "relaxed_in": "r²SCAN", "starting_structure": "a calculated one from the Materials Project"}, "values": {"static_permittivity": 33.9, "electronic_permittivity": 7.47, "ionic_permittivity": 26.4, "refractive_index": 2.73, "principal_refractive_indices": [2.565, 2.812, 2.812], "birefringence": 0.248, "reflectance_below_the_gap": 0.215, "electronic_polarisability_Å3_per_formula_unit": 7.86, "static_permittivity_tensor": [[44.2, 0, 0], [0, 44.2, 0], [0, 0, 13.4]], "electronic_permittivity_tensor": [[7.91, 0, 0], [0, 7.91, 0], [0, 0, 6.58]], "born_charges_e": [{"site": "Zn", "mean": 2.08, "tensor": [[1.84, 0, 0], [0, 1.84, 0], [0, 0, 2.54]]}, {"site": "Hf", "mean": 5.14, "tensor": [[6.07, 0, 0], [0, 6.07, 0], [0, 0, 3.3]]}, {"site": "N1", "mean": -3.62, "tensor": [[-3.91, 0, 0], [0, -3.91, 0], [0, 0, -3.04]]}, {"site": "N2", "mean": -3.6, "tensor": [[-4.0, 0, 0], [0, -4.0, 0], [0, 0, -2.8]]}], "infrared_active_frequencies_cm-1": [89, 269, 275, 435, 500, 708], "permittivity_that_each_adds": [1.98, 21.8, 0.01, 2.11, 0.41, 0.14], "other_optical_frequencies_cm-1": [], "highest_polar_longitudinal_frequency_cm-1": 751}, "ground_state": {"method": "r²SCAN", "program": "dft", "energy_above_hull_meV_per_atom": 0, "magnetic_order": "none"}, "notes_on_the_results": {"notes": ["Of the 26.4 that the ions add to the mean permittivity, 21.8 comes from the vibration at 269 cm⁻¹ (kinetic energy 89% N). The lowest vibration that adds 0.1 or more is at 89 cm⁻¹ (70% Zn and 28% Hf), and adds 1.98. The polar vibrations' mean frequency, weighted by what each adds and taken over inverse squares, is 217 cm⁻¹.", "The lowest optical vibration's kinetic energy is 70% Zn and 28% Hf, and the highest one's 98% N.", "The remaining notes are on the crystal's structure and ground state.", "Learned potentials relaxed some other structures of this formula and put them higher, and DFT didn't calculate them, so one may still be lower."]}, "run_times": {"this_property": ["r²SCAN DFPT Γ-point phonons, permittivity and Born charges with their ground state (4 atoms, 375 k-points, 1,080-point k-mesh for the field's response in a reduced basis): 5.8 min on 4 vCPUs (Intel Xeon)."]}}